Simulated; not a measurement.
{"formula": "Ca2V2O7", "space_group": "C2/m", "property": "electric field gradients and quadrupole couplings", "method": {"name": "r²SCAN", "program": "dft", "known_error": "In our tests on 74 crystals, 83 quadrupole couplings of various elements lay typically 10% from the measured ones, and within 25% four times in five, though small ones can be far off."}, "notes": ["The gradients are for atoms at rest. Vzz is the tensor's principal value of largest size. A coupling is the size of eQVzz/h, for the isotope's tabulated quadrupole moment Q (Stone, IAEA, INDC(NDS)-0833, 2021). A site's number counts its element's sites in the structure's order.", "The remaining notes are on the crystal's structure and ground state.", "In our tests on thirteen oxides of pentavalent V, the gap in r²SCAN was from 13% narrower than the measured one to 30% wider, and more often wider."], "structure": {"cell": {"a": 7.221, "b": 9.262, "c": 4.951, "beta": 102.31}, "sites": [["Ca", "4g", 0, 0.3054, 0], ["V", "4i", 0.225, 0, 0.4105], ["O", "2c", 0, 0, 0.5], ["O", "4i", 0.3864, 0, 0.7123], ["O", "8j", 0.2408, 0.1503, 0.2227]], "relaxed_in": "r²SCAN", "starting_structure": "a calculated one from the Alexandria database"}, "values": {"sites": {"Ca": {"Vzz_1e21_V_per_m2": 2.43, "asymmetry": 0.69, "isotope": "43Ca", "quadrupole_coupling_size_MHz": 2.4, "highest_NQR_line_MHz": 0.488}, "V": {"Vzz_1e21_V_per_m2": 4.43, "asymmetry": 0.32, "Vzz_axis": "towards a neighbouring O", "isotope": "51V", "quadrupole_coupling_size_MHz": 5.56, "highest_NQR_line_MHz": 1.18}, "O1": {"Vzz_1e21_V_per_m2": 4.69, "asymmetry": 0.17, "isotope": "17O", "quadrupole_coupling_size_MHz": 2.9, "highest_NQR_line_MHz": 0.866}, "O2": {"Vzz_1e21_V_per_m2": 2.06, "asymmetry": 0.57, "isotope": "17O", "quadrupole_coupling_size_MHz": 1.27, "highest_NQR_line_MHz": 0.362}, "O3": {"Vzz_1e21_V_per_m2": -2.19, "asymmetry": 0.58, "isotope": "17O", "quadrupole_coupling_size_MHz": 1.35, "highest_NQR_line_MHz": 0.384}}}, "ground_state": {"method": "r²SCAN", "program": "dft", "energy_above_hull_meV_per_atom": 0, "magnetic_order": "none"}, "notes_on_the_results": {"notes": ["By Löwdin's projections, V's d orbitals hold 3.26 electrons, and dxy + dx²−y² − (dxz + dyz)/2 − dz² is +0.16, with z along the axis of Vzz. These counts move charge from anions to cations, so they compare only between sites with like neighbours, and to about 0.03 electron. A positive imbalance makes Vzz more positive, but uneven p orbitals, which aren't counted, often outweigh it."]}, "run_times": {"this_property": ["r²SCAN single point with electric field gradients (11 atoms, 256 k-points): 12 s on 4 vCPUs (AMD EPYC).", "r²SCAN single point (11 atoms, 256 k-points): 20 s on 4 vCPUs (AMD EPYC).", "Together these used 2.1 vCPU-minutes."]}}